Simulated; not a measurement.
{"material": "amorphous Si₂₂As₈Te₇₀", "family": "selector and phase-change alloys", "design": {"base": "Te", "second": "Si", "second_percent": 22, "third": "As", "third_percent": 8, "fourth": null, "fourth_percent": 0}, "nominal_atomic_percent": {"As": 8.0, "Si": 22.0, "Te": 70.0}, "method": "One cell of this glass, which learned potentials quenched from the melt and DFT then relaxed. One cell's values scatter about the glass's. The melts were cooled under a load, which was chosen to bring six trial glasses near their measured densities. So fast a quench leaves more disorder than a real glass has, and the composition may really crystallise or unmix. VASP then calculated the cells in r²SCAN+rVV10 at one k-point, without spin. A cell counts as relaxed if no force is over 0.15 eV/Å. A learned potential proposes how the ions follow a strain or a field, and directions in which it slides are pinned. That can leave one cell's modulus a fifth too high. The moduli are Voigt's averages, an upper bound. Neighbours are counted within 0.4 Å of the sum of their covalent radii but not across four-membered rings, and their means are over the atoms. The mean bond length averages each kind of bond's median. The formation energy is from the elements' crystals and molecules, whose runs had their own cutoff and k-meshes, with no correction. The electrons' responses are plain r²SCAN's. The spectrum is of independent electrons on a finer mesh, with the empty bands raised by HSE06's shift. Tauc's line is fitted where α is 100,000 to 400,000 per cm. The index is at 1550 nm, from that spectrum alone. The index leaves out the defects' absorption, below the Tauc gap or under 0.25 eV in r²SCAN. A nearly gapless cell's index can be a fifth from the others'.", "check_against_measurements": {"summary": "Against measurements on chalcogenide films and glasses, this method's mean error, and its root-mean-square error in a change, were: density 3% low and 4% (32 cases, and 1 with no value); Young's modulus 14% low and 20% (32 cases); index 7% high and 11% (18 cases); dielectric constant κ 4% high and 24% (8 cases, and 2 with no value); Tauc gap 22% low and 29% (27 cases). Over amorphous materials of all sorts, they were 1% high and 2% for 50 bond lengths, and 1% high and 13% for 53 coordination numbers. Between like materials the Tauc gap did no better than predicting no change. There were too few cases to judge dielectric constant κ. No formation energy or thermal conductivity was compared.", "properties": {"density": {"bar": "met", "least_change_taken_as_resolved": "10%"}, "Young's modulus": {"bar": "missed, with an error in a change of 20%, against a bar of 13% and 44% for predicting no change", "least_change_taken_as_resolved": "22%"}, "refractive index": {"bar": "missed, with an error in a change of 11%, against a bar of 3.5% and 22% for predicting no change", "least_change_taken_as_resolved": "13%"}, "mean bond length": {"bar": "missed, with an error in a change of 2.7% among films, against a bar of 2% and 22% for predicting no change", "least_change_taken_as_resolved": "4%"}, "mean coordination number": {"bar": "missed, with an error in a change of 13% (15% among films), against a bar of 10% and 69% for predicting no change", "least_change_taken_as_resolved": "17%"}}, "failed": {"Tauc gap, between like materials": "an error in a change of 29%, against a bar of 9% and 24% for predicting no change"}}, "atoms_in_the_cell": {"As": 8, "Si": 22, "Te": 70}, "density_g_per_cm3": 4.866, "youngs_modulus_gpa": 18.313, "mean_coordination": 2.56, "mean_bond_length_angstrom": 2.597, "formation_energy_ev_per_atom": 0.051, "bulk_modulus_gpa": 14.76, "shear_modulus_gpa": 7.08, "failures": [], "structure_from_the_learned_potential": {"cubic_cell_side_angstrom": 15.03, "positions_angstrom": {"As": [[0.228, 13.066, 4.367], [11.648, 12.038, 5.49], [13.14, 10.836, 3.883], [3.819, 14.552, 5.774], [3.033, 10.183, 13.159], [2.687, 7.267, 7.656], [11.832, 10.112, 7.091], [1.618, 10.24, 2.089]], "Si": [[5.932, 1.786, 13.008], [9.117, 15.002, 13.374], [1.717, 7.077, 11.745], [12.612, 5.548, 9.96], [6.021, 2.403, 0.274], [6.883, 14.312, 7.916], [11.821, 1.508, 5.914], [9.962, 7.689, 14.931], [7.527, 10.202, 1.612], [4.093, 7.318, 11.704], [3.584, 0.142, 8.14], [10.56, 4.177, 7.055], [9.827, 2.9, 0.752], [0.186, 0.006, 7.11], [13.593, 8.588, 9.931], [9.989, 10.711, 4.416], [1.152, 11.823, 0.309], [5.503, 5.103, 5.764], [3.885, 9.365, 1.766], [4.712, 9.365, 14.569], [9.603, 10.147, 7.909], [2.688, 2.061, 14.791]], "Te": [[9.313, 5.999, 5.848], [8.262, 7.806, 1.851], [14.835, 13.715, 1.449], [6.123, 3.034, 4.48], [12.772, 0.077, 7.77], [4.055, 3.879, 0.747], [2.577, 12.154, 3.659], [11.035, 3.913, 13.78], [5.833, 0.198, 1.524], [7.167, 5.548, 7.646], [1.594, 4.813, 10.558], [12.683, 10.945, 9.449], [5.149, 6.975, 13.953], [14.798, 6.845, 4.978], [10.936, 13.296, 12.868], [11.371, 3.324, 2.699], [10.973, 9.89, 14.465], [6.792, 14.444, 12.576], [0.243, 2.688, 14.948], [3.198, 12.695, 14.152], [7.664, 4.151, 1.019], [3.425, 13.387, 9.996], [12.436, 7.3, 11.75], [4.898, 5.437, 10.249], [0.692, 13.137, 10.347], [9.361, 1.996, 6.432], [3.577, 1.97, 4.758], [5.692, 1.323, 8.82], [1.205, 7.06, 14.222], [8.904, 6.611, 12.881], [9.296, 0.429, 0.839], [5.562, 10.682, 3.149], [2.996, 0.121, 1.376], [6.853, 10.762, 14.29], [6.308, 12.121, 9.072], [9.379, 14.488, 8.291], [0.539, 0.661, 4.696], [5.019, 8.511, 7.865], [1.581, 1.631, 8.446], [13.836, 8.661, 14.705], [8.031, 10.253, 5.958], [0.817, 12.611, 7.084], [3.124, 4.896, 6.491], [11.406, 8.815, 3.575], [9.405, 8.031, 9.22], [12.453, 12.267, 1.743], [3.829, 10.763, 6.857], [4.508, 9.722, 10.964], [10.398, 4.407, 9.556], [11.701, 6.024, 0.749], [14.062, 3.673, 10.748], [12.66, 0.339, 11.986], [0.573, 3.654, 2.507], [9.15, 11.929, 9.738], [1.74, 8.907, 5.783], [9.075, 12.034, 2.464], [9.63, 1.97, 11.94], [13.292, 6.97, 7.994], [5.829, 7.297, 4.532], [7.083, 3.573, 11.61], [12.876, 3.822, 6.101], [8.349, 9.03, 11.636], [11.763, 0.618, 3.562], [6.379, 14.147, 5.47], [0.985, 9.093, 10.364], [0.169, 6.42, 2.326], [3.472, 1.555, 12.436], [14.566, 11.059, 13.553], [0.149, 14.578, 12.752], [3.73, 7.01, 2.722]]}}, "structure_relaxed_by_dft": {"cubic_cell_side_angstrom": 15.13, "positions_angstrom": {"As": [[0.251, 12.913, 4.494], [11.944, 11.914, 5.613], [13.411, 10.708, 3.968], [3.541, 14.616, 5.797], [3.244, 10.212, 13.217], [3.144, 7.289, 7.96], [11.951, 9.929, 7.16], [1.733, 10.293, 2.15]], "Si": [[5.884, 1.848, 13.008], [9.086, 0.132, 13.4], [1.842, 7.059, 11.927], [12.797, 5.436, 10.14], [5.939, 2.494, 0.168], [6.674, 14.325, 7.831], [11.791, 1.697, 5.831], [10.033, 7.705, 14.886], [7.625, 10.368, 1.708], [4.217, 7.28, 11.922], [3.36, 0.008, 8.216], [10.65, 4.452, 7.012], [9.666, 3.031, 0.783], [15.086, 15.092, 7.117], [13.948, 8.448, 9.974], [10.174, 10.775, 4.469], [1.279, 11.828, 0.33], [5.57, 5.038, 5.699], [3.971, 9.384, 1.849], [4.839, 9.439, 14.757], [9.783, 10.369, 8.084], [2.599, 2.1, 14.78]], "Te": [[9.405, 6.49, 6.146], [8.39, 7.954, 1.722], [14.957, 13.649, 1.41], [5.9, 2.887, 4.422], [12.645, 0.277, 7.751], [3.958, 3.994, 0.504], [2.676, 12.24, 3.697], [10.885, 4.143, 13.847], [5.707, 0.26, 1.384], [7.255, 5.455, 7.621], [1.637, 4.731, 10.87], [13.072, 10.741, 9.386], [5.451, 7.08, 14.118], [15.1, 7.143, 5.061], [11.024, 13.65, 13.107], [11.441, 3.359, 2.542], [10.709, 9.876, 13.757], [6.811, 14.618, 12.533], [0.165, 2.814, 15.042], [3.291, 12.737, 14.242], [7.511, 4.239, 1.138], [3.055, 13.281, 10.048], [12.745, 7.275, 11.84], [4.777, 5.336, 10.407], [0.377, 13.364, 10.684], [9.384, 2.387, 6.293], [3.346, 1.958, 4.817], [5.492, 1.211, 8.829], [1.348, 7.118, 14.422], [9.101, 6.294, 12.99], [9.031, 0.573, 0.786], [5.663, 10.635, 3.283], [2.874, 0.201, 1.297], [6.83, 11.041, 14.568], [6.031, 12.167, 9.017], [9.185, 14.523, 8.101], [0.348, 0.436, 4.662], [5.526, 8.46, 7.837], [1.37, 1.544, 8.498], [14.223, 8.687, 14.924], [8.238, 10.471, 6.059], [0.645, 12.665, 7.127], [3.262, 4.936, 6.675], [11.515, 8.825, 3.513], [9.403, 8.336, 9.556], [12.725, 12.082, 1.79], [4.398, 10.913, 7.08], [4.812, 9.604, 11.056], [10.534, 4.475, 9.542], [11.775, 6.142, 0.744], [14.127, 3.621, 11.228], [12.58, 0.595, 11.908], [0.516, 3.656, 2.527], [9.657, 12.329, 9.709], [1.896, 8.851, 6.169], [9.222, 12.147, 2.537], [9.588, 2.112, 11.931], [13.774, 6.676, 8.17], [6.015, 7.109, 4.333], [6.97, 3.607, 11.5], [12.935, 3.99, 6.013], [8.503, 9.438, 12.003], [11.748, 0.707, 3.5], [6.093, 14.168, 5.409], [1.181, 9.053, 10.506], [0.125, 6.475, 2.425], [3.426, 1.509, 12.446], [14.871, 10.998, 13.627], [15.069, 15.055, 12.869], [3.67, 7.041, 2.805]]}}, "run_times": ["melt and quench on a learned NEP in LAMMPS, and an anneal on PET-MAD-S 1.6, 6 runs (100 atoms): 736 to 1,353 s each on 4 vCPUs (AMD EPYC).", "r²SCAN+rVV10 relaxation in VASP, 6 runs (100 atoms): 618 to 2,383 s each on 16 vCPUs (AMD EPYC, Intel Xeon).", "r²SCAN response to a field in VASP, with no result, 2 runs: 90 to 13,207 s each on 16 vCPUs (AMD EPYC, Intel Xeon).", "r²SCAN+rVV10 elastic constants in VASP, 6 runs (100 atoms): 852 to 1,643 s each on 16 vCPUs (AMD EPYC, Intel Xeon).", "HSE06 levels in VASP, 4 runs (100 atoms): 161 to 282 s each on 16 vCPUs (AMD EPYC, Intel Xeon).", "r²SCAN optical spectrum in VASP, 4 runs (100 atoms): 482 to 1,272 s each on 16 vCPUs (AMD EPYC, Intel Xeon).", "r²SCAN response to a field in VASP, 2 runs (100 atoms): 1,967 to 2,248 s each on 16 vCPUs (Intel Xeon).", "r²SCAN+rVV10 force constants in VASP, 2 runs (100 atoms): 687 to 1,129 s each on 16 vCPUs (AMD EPYC)."]}